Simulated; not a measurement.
{"formula": "La2MgPd4Ga3", "space_group": "P-4m2", "property": "optical response and colour of a metal", "method": {"name": "r²SCAN", "program": "dft", "known_error": "In our tests on 21 metals, its reflectance near 633 nm missed the measured one by 4 percentage points in the median, but by 19 to 28 in copper, TiN and AuAl₂, and in an earlier test by 38 in VN."}, "notes": ["The spectrum is that of independent particles, without local fields or spin–orbit coupling. The free electrons' damping isn't calculated, but taken as 0.1 eV. The transitions between bands are smeared by 0.1 eV, and their lifetimes, which would smooth peaks and dips, are left out.", "A reflectance is a flat surface's at normal incidence, and the colour is that of its mirror reflection in daylight. They and ε are means over polarisations. The film is free-standing and has that mean ε, and the sunlight is AM1.5G. The sphere is far smaller than the wavelength, and a value for a range is a mean over photon energy. The dip is the lowest clear local minimum from 390 to 750 nm, and its place is only rough.", "r²SCAN misplaces the f levels of La, so the transitions from or to them are unreliable.", "The lowest plasmon is taken as the first energy at which ε₁ rises through zero with an ε₂ under 2, or under 5 if that zero is sharp. The strongest peak of energy loss can lie far higher. Over 8 eV ε₁ often grazes zero, so the plasmon can be many eV wide, and another zero could have counted. Its energy hasn't been tested against measurement."], "values": {"unscreened_plasma_energy_of_free_electrons_eV": 4.4, "least_unscreened_plasma_energy_over_polarisations_eV": 3.64, "polarisation_of_plasmon_and_onset": "across c", "lowest_plasmon_eV": 11.3, "interband_onset_eV": null, "reflectance_percent": {"450 nm": 43, "550 nm": 53, "633 nm": 62, "650 nm": 65}, "permittivity_at_633_nm": {"ε1": -6.9, "ε2": 8.8}, "dip_in_reflectance": {"wavelength_nm": 390, "reflectance_percent": 37}, "interband_ε2": {"0.5 eV": 97, "0.75 eV": 50, "1 eV": 29, "1.25 eV": 19, "1.5 eV": 16, "2 eV": 8.5, "3 eV": 7.0, "5 eV": 5.8}, "plasmonic_quality_−ε1/ε2_at_633_nm": 0.79, "colour_CIELAB": {"L*": 78, "a*": 0, "b*": 9, "C*": 9}, "sunlight_absorbed_by_an_opaque_piece_percent": 35, "daylight_through_a_10_nm_film_percent": 39, "width_of_hyperbolic_range_eV": 0.0, "absorption_of_a_small_sphere_in_water_um2_per_um3": {"400 to 700 nm": 28, "700 to 1350 nm": 5.1}, "mean_interband_ε2_from_800_to_2500_nm": 37}, "structure": {"cell": {"a": 4.338, "c": 10.632}, "sites": [["La", "2g", 0, 0.5, 0.2593], ["Mg", "1a", 0, 0, 0], ["Pd", "1c", 0.5, 0.5, 0.5], ["Pd", "1d", 0, 0, 0.5], ["Pd", "2g", 0, 0.5, 0.8602], ["Ga", "1b", 0.5, 0.5, 0], ["Ga", "2g", 0, 0.5, 0.6218]], "relaxed_in": "r²SCAN", "starting_structure": "a calculated one from the Alexandria database"}, "ground_state": {"method": "r²SCAN", "program": "dft", "energy_above_hull_meV_per_atom": 22, "magnetic_order": "none"}, "notes_on_the_results": {"notes": ["The free electrons' plasma energy is 4.40 eV (4.7 across c and 3.6 along c). The plasmon is given for light polarised across c, where the crystal conducts best. That polarisation's ε₁ first rises through zero at 6.03 eV, but with an ε₂ of 4.0 that is too damped to count as a plasmon. With such a loss a zero counts only if its width is under a fifth of its energy, and this one's width is 3.41 eV. The lowest zero that is sharp, or has little loss, is the plasmon at 11.30 eV.", "Up to 8 eV, the mean ε₂ of the transitions between bands has a local peak of 9.8 at 3.4 eV. For light polarised across c, the ε₂ of the transitions between bands is already over 1 at 0.3 eV, the lowest energy that is looked at, so no onset is given. A clear window, in which it stays under 1 just above the plasmon, is looked for only where the plasmon lies under 5 eV.", "At 633 nm, depending on the polarisation, it reflects 59% across c and 67% along c, a contrast of 8 points.", "The absorption of a small sphere of it in water has no strong, clear peak between 0.5 and 5 eV, but rises to 81 μm² per μm³ by 5 eV. The sphere's plasmon needs ε₁ near −3.5 and a small ε₂.", "From 2.75 eV to 3.54 eV, ε₁ is negative for one polarisation and positive for another, and that is the widest of several such stretches. But to count as hyperbolic it has to be larger in size than ε₂ in both, and no such range is 0.05 eV wide. Within that stretch it comes nearest at 2.89 eV, where ε is −2.3 + 7.8i across c and 1.8 + 5.7i along c."]}, "run_times": {"this_property": ["r²SCAN single point with independent-particle optics (10 atoms, 294 k-points, 147-point k-mesh for the optics, 178 bands, k·p interpolation between the k-points): 2.1 min on 4 vCPUs (AMD EPYC)."]}}